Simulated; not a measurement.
{"formula": "CaPt2Ge2", "space_group": "C2/m", "property": "orbital make-up of the electronic states", "method": {"name": "r²SCAN, with Löwdin's projections of the states", "program": "our DFT code", "known_error": "In our tests on 61 crystals, our DFT code and VASP agreed within 0.05 eV on a centre and 1 point on a share nine times in ten, but another choice of orbitals often changes a share by 10 to 60% of itself, and typically moves a centre by 0.1 eV, or by 0.3 for an early metal's d and 0.7 for a metal's p."}, "notes": ["Our DFT code projects the states on free atoms' orbitals, made orthogonal by Löwdin's method, and our own script averages over energy, so counts and shares are approximate.", "A shell's centre is the mean energy of the middle 80% of its filled states, over all its element's atoms, and its marks are the means around their 10% and 90% points. Its count includes its share of the bonds, so a formally empty shell has one too.", "Energies are from the Fermi level, and states are counted down to −12 eV, or −17 for Ge 4s and Ge 4p. A shell may have gaps between its marks, so its centre is a mean and needn't be a level. Weight in a distant band can pull a mark far out, and the centre too.", "Densities of states are of both spins, and are converged to about 5%, except beside narrow peaks and in dips. Those at the Fermi level are averaged over about 0.1 eV, so beside a steep edge they take in its tail.", "The rest of the states lies in shells that aren't named, such as most elements' outer s, or in no orbital, as between the atoms. Most metals' empty p shells aren't projected on, so their neighbours' counts and shares take in part of that weight.", "The empty d shell of Ca is projected on for the shares, and not for the counts.", "The d shell of Ca is wide enough to take in part of the neighbours' states, so its weight at the Fermi level can be too high.", "These states are calculated without spin–orbit coupling, which would split Pt 5d."], "caution": "The crystal's structure or ground state is in some doubt; see the notes after the results.", "structure": {"cell": {"a": 5.681, "b": 6.94, "c": 5.451, "beta": 117.34}, "sites": [["Ca", "2a", 0, 0, 0], ["Pt", "4h", 0, 0.2141, 0.5], ["Ge", "4i", 0.3957, 0, 0.7249]], "relaxed_in": "r²SCAN", "starting_structure": "a calculated one from the Alexandria database"}, "values": {"filled_shells": {"Pt 5d": {"electrons_per_atom": 9.1, "centre_eV": -3.84, "lower_mark_eV": -5.9, "upper_mark_eV": -2.0}, "Ge 4s": {"electrons_per_atom": 1.5, "centre_eV": -9.01, "lower_mark_eV": -11.2, "upper_mark_eV": -2.2}, "Ge 4p": {"electrons_per_atom": 3.0, "centre_eV": -3.82, "lower_mark_eV": -7.0, "upper_mark_eV": -0.7}}, "states_at_the_fermi_level_per_eV_per_atom": 0.3, "mean_states_per_eV_per_atom_in_ranges_from_the_fermi_level": {"−1.5 to 0 eV": 0.43, "−0.3 to 0 eV": 0.32, "0 to 0.3 eV": 0.3, "0 to 1.5 eV": 0.33}, "shares_at_the_fermi_level_percent": {"Ge 4p": 39, "Pt 5d": 28, "Ca 3d": 14, "Ge 4s": 6, "the rest": 12}, "states_at_the_fermi_level_per_eV_per_atom_of_its_element": {"Ca 3d": 0.21, "Pt 5d": 0.21, "Ge 4s": 0.048, "Ge 4p": 0.29}}, "ground_state": {"method": "r²SCAN", "program": "our DFT code", "energy_above_hull_meV_per_atom": 23, "magnetic_order": "none"}, "notes_on_the_results": {"notes": ["Within 1.5 eV of the Fermi level the density of states, per eV and atom and averaged over about 0.1 eV, is highest (0.54) at −0.90 eV. Within 1.5 eV of the Fermi level it is lowest (0.29) at +0.10 eV.", "The remaining notes are on the crystal's structure and ground state.", "The crystal lies 23 meV per atom above another structure of this formula, one from OQMD in space group P2_1/c.", "Another structure of this formula, one from the Materials Project in space group P4/nmm, lies 8 meV per atom below the crystal."]}, "run_times": {"this_property": ["Our DFT code, r²SCAN single point with density of states, 2 runs (5 atoms, 648 k-points, 3,584-point k-mesh for the density of states): 13 to 17 s each on 16 vCPUs.", "Of these, the runs added for the analysis of the shells (methods run: r²SCAN) used 3.5 vCPU-minutes.", "Of these, the runs added for the analysis of the Fermi level (methods run: r²SCAN) used 4.5 vCPU-minutes.", "A calculation may also rest on runs that weren't added for it."]}}